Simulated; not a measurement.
{"material": "amorphous HfSiO₄", "defect": "B in place of Si", "method": "These results are calculated by density functional theory, in the hybrid HSE06 unless a key names another functional. The film is modelled by 6 periodic cells, with no surface, which were chosen from 8 for a low energy, a wide gap and few dangling bonds. First the learned potential PET-MAD-S 1.6 quenched them from the melt at about 70 K/ps, with springs to keep hot anions from pairing. r²SCAN then aged each by keeping whichever of over 100 local disturbances lowered it, and r²SCAN+rVV10 relaxed it to zero stress. Plain r²SCAN then relaxed its atoms once more. Each site is a random Si atom of a cell. The film only relaxes about the defect, and isn't melted or annealed with it, so an impurity that was there during growth may be bonded otherwise. Our plane-wave PAW DFT code relaxed each charge at fixed volume and spin, first in r²SCAN (500 eV) from distorted starts and from the neighbouring charges' structures, and then in HSE06 (450 eV) from the best of those, at Γ. Spin–orbit coupling and zero-point motion are left out. Charged cells have Kumagai and Oba's correction, and vertical levels that of Gake et al., both in our own code, with the film's dielectric constants from perturbation theory in r²SCAN, at Γ in one to three of its cells.", "known_error": "In our tests, mostly on vacancies, H and main-group guests in oxides and nitrides, a site's thermodynamic level in HSE06 moved by 0.05 eV in VASP at the same structures (root mean square), by 0.2 in a cell four times as large, and by 0.2 with 60% more starts, which moved a mean of six sites by 0.1. Most hardly moved, and a few by 1 eV or more. Those starts moved HSE06's vertical levels by 0.4 eV, and formation energies in both HSE06 and r²SCAN by 0.2, apart from two sites in Si₃N₄. Where we compared them, HSE06's gaps of such cells lay from about 1.5 eV under measured ones (SiO₂ and AlN) to about 1 over (Nb₂O₅), so whether a level near an edge is in a real film's gap isn't settled.", "check_against_measurements": "In HSE06, eleven vertical levels in amorphous oxides were 0.9 eV from measured absorption, photoemission and detrapping energies (root mean square), which misses our bar of 0.6, though an absorption also has the attraction that these leave out. The error in a change was 1.2 eV, against 2.1 for predicting none. HSE06's thermodynamic levels in two silicate glasses failed against redox potentials in melts: under 80% of pairs were in order, and changes were worse than predicting none. A melt compensates each charge and these cells don't, and the errors follow the defect's charge, by about 1 eV for each unit.", "definitions": "A level is the Fermi level at which two relaxed charges are equal in energy, whatever barrier lies between them. A vertical level keeps the atoms of its first charge, and has no attraction between electron and hole. Each method's edges are its own highest filled and lowest empty levels of the same cell with nothing added. They can be tail states, and they and the film's own traps can lie on the miscoordinated atoms that a fast quench leaves. U is the level at which a charge gains an electron less that at which it loses one. It is given only at sites where every carrier is on or beside the defect, and the spin on the B changes in both steps with no bond between anions made or broken, so its mean needn't be the difference of the mean levels. A carrier counts as spread if under about half of it lies in a sphere of 15 atoms' volume. So small a cell can't hold a shallow, hydrogen-like state. A state with no unpaired electron is spin-restricted. Each method has its own state of each charge, which is the lowest that it found, except that one with a spread carrier has to be 0.7 eV lower to count, and one with a carrier trapped elsewhere 0.5 eV. Charges that weren't tried can be lower, as the film itself can trap further carriers. A bond is any contact within 0.45 Å of the covalent radii's sum that no third atom bridges at over 80°. Formation energies have the Fermi level at the method's own valence edge, and exchange atoms with α-rhombohedral B and Si. They leave out what the glass itself gained, where undoing the defect shows a gain. If the B held all the change, its formal valence would be the charge plus 4. An atom's spin or share is that in its Voronoi cell.", "charges_tried": ["0", "−1"], "site": "1 of 6", "place_angstrom": [0.91, 9.81, 3.16], "bonds_of_the_Si_that_was_there_in_r2scan": "O at 1.60, O at 1.61, O at 1.64, O at 1.65 Å", "the_host_cells_atoms_by_number_of_bonds_in_r2scan": {"Hf": {"5": 2, "6": 12, "7": 2, "8": 2}, "O": {"2": 36, "3": 31, "4": 5}, "Si": {"4": 17, "5": 1}}, "structure_before_relaxing_made_from_the_r2scan_host": {"lattice_angstrom": [[11.572, 0.355, 0.356], [0.357, 11.033, -0.283], [0.352, -0.285, 11.253]], "positions_angstrom": {"Hf1": [3.25, 3.2, 6.67], "Hf2": [8.77, 5.44, 6.01], "Hf3": [0.59, 6.2, 6.61], "Hf4": [2.67, 8.62, 6.15], "Hf5": [2.84, 6.57, 9.41], "Hf6": [0.67, 9.71, -0.12], "Hf7": [3.5, 2.41, 3.36], "Hf8": [0.32, 1.63, 1.77], "Hf9": [6.57, 3.13, 6.55], "Hf10": [3.47, 0.75, 0.31], "Hf11": [0.49, 3.52, 4.79], "Hf12": [5.27, 6.72, 6.67], "Hf13": [10.59, 7.65, 10.1], "Hf14": [1.68, 0.74, 9.2], "Hf15": [11.48, 4.37, 10.07], "Hf16": [1.31, 0.48, 5.88], "Hf17": [6.05, 4.79, 9.26], "Hf18": [9.54, 1.51, 6.75], "O19": [0.95, 11.45, 3.17], "O20": [2.25, 2.2, 5.0], "O21": [1.36, 9.3, 1.7], "O22": [9.23, 7.22, 6.86], "O23": [10.44, 0.63, 1.52], "O24": [2.72, 4.37, 1.02], "O25": [3.57, 7.61, -0.39], "O26": [12.03, 2.6, 9.55], "O27": [6.79, 7.86, 6.3], "O28": [2.51, 6.87, 7.48], "O29": [1.27, 7.74, 10.05], "O30": [8.77, 8.81, 4.76], "O31": [7.35, 1.3, 6.93], "O32": [4.82, 6.25, 8.56], "O33": [0.79, 5.78, 1.98], "O34": [4.19, 7.6, 5.08], "O35": [7.98, 6.93, 1.69], "O36": [8.7, 7.55, 10.51], "O37": [-0.24, 2.93, 3.08], "O38": [8.14, 6.01, 4.29], "O39": [10.87, 5.4, 5.78], "O40": [4.35, 8.7, 7.47], "O41": [11.38, 2.32, 6.17], "O42": [5.96, 10.83, 7.88], "O43": [2.33, 1.64, 7.45], "O44": [4.88, 3.63, 7.69], "O45": [1.59, -0.82, 7.57], "O46": [10.54, 9.04, 8.75], "O47": [7.94, 2.31, 10.97], "O48": [0.63, 8.27, 6.69], "O49": [7.37, 4.51, 2.29], "O50": [1.61, 0.21, 11.35], "O51": [9.88, 5.38, 2.55], "O52": [4.13, 5.16, 5.46], "O53": [1.75, 9.58, 4.54], "O54": [8.53, -0.8, 2.84], "O55": [9.13, 0.39, 5.13], "O56": [3.86, 10.68, 9.33], "O57": [8.26, 9.83, 7.06], "O58": [7.31, 3.33, 8.68], "O59": [2.26, 4.65, 9.83], "O60": [8.8, 3.46, 6.42], "O61": [4.78, 4.02, 10.45], "O62": [3.35, 6.24, 2.9], "O63": [3.01, 2.12, 10.37], "O64": [1.59, 4.37, 6.51], "O65": [11.44, 6.11, 8.83], "O66": [4.05, 9.95, 0.64], "O67": [9.31, 1.62, 8.73], "O68": [11.15, 5.99, 11.46], "O69": [11.04, 9.53, 3.81], "O70": [12.18, 10.65, 9.55], "O71": [4.76, 1.98, 5.74], "O72": [7.08, 1.96, 2.25], "O73": [11.33, 11.1, 6.94], "O74": [7.05, 5.64, 10.69], "O75": [2.15, 4.15, 3.54], "O76": [9.59, 4.01, 9.84], "O77": [5.38, 1.24, 0.36], "O78": [3.33, -0.32, 5.83], "O79": [6.33, 10.63, 5.29], "O80": [10.3, 9.41, 0.4], "O81": [6.86, 3.3, 4.59], "O82": [6.02, 8.14, 0.68], "O83": [4.99, 3.48, 2.77], "O84": [5.7, 8.91, 9.7], "O85": [4.37, 0.65, 3.6], "O86": [2.46, 1.77, 1.84], "O87": [7.9, 0.17, 0.53], "O88": [1.85, 6.72, 5.0], "O89": [11.48, 3.96, 0.87], "O90": [6.81, 5.27, 6.91], "Si91": [6.59, 3.31, 3.01], "Si92": [7.07, 10.86, 6.71], "Si93": [3.26, 3.67, 10.72], "Si94": [2.26, 5.2, 2.3], "Si95": [9.12, -0.37, 1.41], "Si96": [11.12, 5.43, 1.56], "Si97": [4.96, 9.76, 8.54], "Si98": [8.31, 8.41, 6.26], "Si99": [9.52, 10.05, 4.04], "Si100": [4.74, 8.7, -0.11], "Si101": [7.26, 7.19, 0.26], "Si102": [11.75, 9.94, 8.05], "Si103": [6.94, 1.49, 0.7], "Si104": [8.58, 2.77, 9.56], "Si105": [3.35, 6.29, 4.53], "Si106": [4.61, 0.39, 5.17], "Si107": [8.31, 5.74, 2.7], "B108": [0.91, 9.81, 3.16]}}, "gap_in_hse06_ev": 5.88, "gap_in_r2scan_ev": 4.72, "levels": [{"charges": "0/−1", "above_valence_edge_in_hse06_ev": 1.35, "below_conduction_edge_in_hse06_ev": 4.53, "above_valence_edge_in_r2scan_ev": 0.7, "notes_on_hse06": ["Here the spin changes on the atoms beside the B, and hardly on the B itself."]}], "vertical_levels": [{"from_charge": "0", "to_charge": "−1", "above_valence_edge_in_hse06_ev": 3.38, "below_conduction_edge_in_hse06_ev": 2.5}, {"from_charge": "−1", "to_charge": "0", "above_valence_edge_in_hse06_ev": 0.18, "below_conduction_edge_in_hse06_ev": 5.7}], "states_in_hse06": [{"charge": "0", "unpaired_electrons": 1, "carriers": "on or beside the defect", "lowest_of_the_charges_tried_at_fermi_levels": "below 1.35 eV", "formation_energy_in_r2scan_ev": 3.83, "bonds_of_the_added_B": "O at 1.40, O at 1.46, O at 1.49, O at 1.50 Å", "atoms_with_most_spin": [{"atom": "O53", "spin": 0.85, "from_the_added_atom_angstrom": 1.5, "bonds": "B at 1.50, Hf at 2.19 Å"}], "unpaired_electrons_tried_in_either_method": [1], "starts": {"HSE06": 3, "r²SCAN": 10}, "largest_force_ev_per_angstrom": 0.03, "relaxed_positions_of_atoms_that_moved_over_0.15_angstrom": {"Hf8": [0.5, 1.08, 2.1], "Hf16": [1.26, 0.62, 6.0], "O19": [1.09, 11.21, 3.69], "O21": [1.2, 9.87, 1.81], "O30": [9.0, 8.78, 4.83], "O33": [0.84, 5.91, 1.89], "O37": [-0.1, 2.64, 3.09], "O48": [0.63, 8.35, 6.54], "O53": [1.99, 9.11, 4.09], "O54": [8.73, -0.89, 2.91], "O68": [11.07, 6.16, 11.43], "O69": [11.3, 9.53, 3.93], "O78": [3.17, -0.38, 5.66], "O79": [6.2, 10.57, 5.35], "O86": [2.53, 1.63, 1.92], "O89": [11.49, 4.19, 0.75], "Si96": [11.13, 5.58, 1.49], "Si99": [9.77, 10.0, 4.1]}}, {"charge": "−1", "unpaired_electrons": 0, "lowest_of_the_charges_tried_at_fermi_levels": "above 1.35 eV", "formation_energy_in_r2scan_ev": 4.53, "correction_included_in_hse06_ev": 0.25, "bonds_of_the_added_B": "O at 1.42, O at 1.49, O at 1.50, O at 1.51 Å", "unpaired_electrons_tried_in_either_method": [0], "starts": {"HSE06": 2, "r²SCAN": 7}, "largest_force_ev_per_angstrom": 0.01, "relaxed_positions_of_atoms_that_moved_over_0.15_angstrom": {"Hf8": [0.44, 1.22, 2.05], "O19": [0.78, 11.41, 3.59], "O21": [1.24, 9.9, 1.89], "O30": [8.92, 8.8, 4.8], "O37": [-0.09, 2.82, 3.02], "O69": [11.2, 9.6, 3.86], "O86": [2.52, 1.63, 1.93], "O89": [11.48, 4.12, 0.77], "Si99": [9.68, 10.05, 4.08], "B108": [0.85, 9.93, 3.34]}}]}